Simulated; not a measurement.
{"formula": "Sr2MgAu7", "space_group": "P-4m2", "property": "orbital make-up of the electronic states", "method": {"name": "r²SCAN, with Löwdin's projections of the states", "program": "our DFT code", "known_error": "In our tests on 61 crystals, our DFT code and VASP agreed within 0.05 eV on a centre and 1 point on a share nine times in ten, but another choice of orbitals often changes a share by 10 to 60% of itself, and typically moves a centre by 0.1 eV, or by 0.3 for an early metal's d and 0.7 for a metal's p."}, "notes": ["Our DFT code projects the states on free atoms' orbitals, made orthogonal by Löwdin's method, and our own script averages over energy, so counts and shares are approximate.", "A shell's centre is the mean energy of the middle 80% of its filled states, over all its element's atoms, and its marks are the means around their 10% and 90% points. Its count includes its share of the bonds, so a formally empty shell has one too.", "Energies are from the Fermi level, and states are counted down to −12 eV. A shell may have gaps between its marks, so its centre is a mean and needn't be a level. Weight in a distant band can pull a mark far out, and the centre too.", "Densities of states are of both spins, and are converged to about 5%, except beside narrow peaks and in dips. Those at the Fermi level are averaged over about 0.1 eV, so beside a steep edge they take in its tail.", "The empty d shell of Sr is projected on for the shares, and not for the counts.", "The d shell of Sr is wide enough to take in part of the neighbours' states, so its weight at the Fermi level can be too high.", "These states are calculated without spin–orbit coupling, which would split Au 5d."], "caution": "Some of these results are doubtful; see the notes after them.", "structure": {"cell": {"a": 4.155, "c": 13.053}, "sites": [["Sr", "2g", 0, 0.5, 0.2606], ["Mg", "1a", 0, 0, 0], ["Au", "1b", 0.5, 0.5, 0], ["Au", "1c", 0.5, 0.5, 0.5], ["Au", "1d", 0, 0, 0.5], ["Au", "2g", 0, 0.5, 0.6471], ["Au", "2g", 0, 0.5, 0.855]], "relaxed_in": "r²SCAN", "starting_structure": "a calculated one from the Alexandria database"}, "values": {"filled_shells": {"Au 5d": {"electrons_per_atom": 9.8, "centre_eV": -4.49, "lower_mark_eV": -5.9, "upper_mark_eV": -2.8}}, "states_at_the_fermi_level_per_eV_per_atom": 0.45, "mean_states_per_eV_per_atom_in_ranges_from_the_fermi_level": {"−1.5 to 0 eV": 0.27, "−0.3 to 0 eV": 0.42, "0 to 0.3 eV": 0.38, "0 to 1.5 eV": 0.4}, "shares_at_the_fermi_level_percent": {"Sr 4d": 23, "Au 5d": 16, "the rest": 61}, "states_at_the_fermi_level_per_eV_per_atom_of_its_element": {"Sr 4d": 0.53, "Au 5d": 0.1}}, "ground_state": {"method": "r²SCAN", "program": "our DFT code", "energy_above_hull_meV_per_atom": 66, "magnetic_order": "none"}, "notes_on_the_results": {"notes": ["Within 1.5 eV of the Fermi level the density of states, per eV and atom and averaged over about 0.1 eV, is highest (0.45) at the Fermi level. Within 1.5 eV of the Fermi level it is lowest (0.18) at −0.85 eV.", "The rest of the states lies in shells that aren't named, such as most elements' outer s, or in no orbital, as between the atoms. At the Fermi level it is so large that the named shells are a poor description. Most metals' empty p shells aren't projected on, so their neighbours' counts and shares take in part of that weight."]}, "run_times": {"this_property": ["Our DFT code, r²SCAN single point with density of states, 2 runs (10 atoms, 243 k-points, 1,280-point k-mesh for the density of states): 44 to 51 s each on 16 vCPUs (Intel Xeon).", "Of these, the runs added for the analysis of the shells (methods run: r²SCAN) used 14 vCPU-minutes.", "Of these, the runs added for the analysis of the Fermi level (methods run: r²SCAN) used 12 vCPU-minutes.", "A calculation may also rest on runs that weren't added for it."]}}